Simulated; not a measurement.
{"formula": "Cu2Ag5", "space_group": "C2/m", "property": "electric field gradients and quadrupole couplings", "method": {"name": "r²SCAN", "program": "dft", "known_error": "In our tests on 74 crystals, 83 quadrupole couplings of various elements lay typically 10% from the measured ones, and within 25% four times in five, though small ones can be far off."}, "caution": "Some of these results are doubtful; see the notes after them.", "values": {"sites": null}, "structure": {"cell": {"a": 9.535, "b": 2.858, "c": 8.038, "beta": 91.93}, "sites": [["Cu", "4i", 0.1637, 0, 0.5691], ["Ag", "2a", 0, 0, 0], ["Ag", "4i", 0.276, 0, 0.1555], ["Ag", "4i", 0.447, 0, 0.6836]], "relaxed_in": "r²SCAN", "starting_structure": "a calculated one from the Open Quantum Materials Database"}, "ground_state": {"method": "r²SCAN", "program": "dft", "energy_above_hull_meV_per_atom": 64, "magnetic_order": "none"}, "notes_on_the_results": {"notes": ["The gradients are for atoms at rest. Vzz is the tensor's principal value of largest size, in 10²¹ V/m², and η its asymmetry. C_Q is the size of eQVzz/h, for ⁶³Cu, which has spin 3/2 and Q = −220 mb (Stone, IAEA, INDC(NDS)-0833, 2021). A site's number counts its element's sites in the structure's order. None is given as a value, since a gradient at Cu didn't settle.", "The gradient at Cu didn't settle, since its Vzz of about +0.15 changes by 0.10 on a coarser mesh of k-points.", "Vzz at other sites: Ag1 −0.87, Ag2 −0.71, Ag3 −1.22.", "At another element's site that isn't called unsure, a coarser mesh of k-points may change the gradient by up to a quarter, or by 0.04 × 10²¹ V/m² where it is small.", "The remaining notes are on the crystal's structure and ground state.", "Another structure of this formula, one from OQMD in space group I4/mmm, lies 18 meV per atom below the crystal."]}, "run_times": {"this_property": ["r²SCAN single point with electric field gradients, 2 runs (7 atoms): 20 s (1,800 k-points) and 37 s (3,630 k-points) on 16 vCPUs."]}}